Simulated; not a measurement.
{"formula": "CaO2", "space_group": "Cmcm", "property": "spin–orbit splittings at the band edges", "method": {"name": "r²SCAN with spin–orbit coupling", "program": "dft", "known_error": "In our tests on 11 semiconductors with no atom heavier than tellurium, r²SCAN's split-off energies were typically 5% under the measured ones (in Carrier and Wei, arXiv:cond-mat/0403409), while its gaps are usually too narrow, and its spin splittings have had only one test against measurement (Sakano et al., arXiv:1205.3005)."}, "notes": ["The bands, and so the gap, were made self-consistent with spin–orbit coupling, with no atom moved.", "The crystal has an inversion, which with time reversal keeps every level twofold, so no band's spins are split.", "Coordinates of k are in the reciprocal axes of the conventional cell.", "The remaining notes are on the crystal's structure and ground state.", "The gap in r²SCAN is typically 20 to 30% too narrow, by our tests."], "values": {"r²SCAN_gap_without_the_coupling_eV": 2.91, "r²SCAN_gap_with_the_coupling_eV": 2.91, "valence_top_at": "zone-boundary point k = (0, 0, 0.5)", "conduction_bottom_at": "near k = (0.5, 0, 0)", "valence_spin_splitting_meV": 0, "valence_spin_splitting_coefficient_α_eV_Å": 0, "conduction_spin_splitting_meV": 0, "conduction_spin_splitting_coefficient_α_eV_Å": 0}, "structure": {"cell": {"a": 4.482, "b": 8.211, "c": 4.558}, "sites": [["Ca", "4c", 0, 0.1474, 0.25], ["O", "8g", 0.1673, 0.8715, 0.25]], "relaxed_in": "r²SCAN", "starting_structure": "a guess, made by putting other elements into another crystal's structure, and relaxing or resizing it with learned potentials"}, "ground_state": {"method": "r²SCAN", "program": "dft", "energy_above_hull_meV_per_atom": 68, "magnetic_order": "none"}, "notes_on_the_results": {"notes": ["Without the coupling, neither edge is a threefold level that lies clear of the other bands, so no split-off energy is given.", "The remaining notes are on the crystal's structure and ground state.", "The crystal lies 68 meV per atom above another structure of this formula, one from OQMD in space group C2/c."]}, "run_times": {"this_property": ["r²SCAN+SOC single point with band energies (6 atoms, 5×5×5 k-mesh, with a search for the band edges over many further k-points): 5 s on 16 vCPUs (AMD EPYC)."]}}